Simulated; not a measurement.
{"material": "amorphous SiO₂/largely crystalline HfO₂ with an oxide layer of 75% Te and 25% Zr", "family": "dipole layers between amorphous silica and largely crystalline hafnia", "design": {"dopant": "Te", "codopant": "Zr", "share": 25}, "added_cations_1e14_per_cm2": {"Te": 5.44, "Zr": 1.81}, "method": "Learned potentials made this structure. NEP89 quenched the two films, and PET-MAD relaxed them, and then, with every mass set to 25 u, melted the middle of the stack at 5000 K, held it at 3200 K for 4.5 ps, cooled it to 1400 K in 9 ps and then to 100 K, and relaxed it. r²SCAN at 500 eV (PAW, Γ point, dipole correction) then relaxed it for up to 12 steps, towards 0.12 eV/Å. Atoms tagged 0 stayed where the potentials put them, and those tagged 2 moved as one body. The undoped stacks' and crystalline oxides' values were calculated beforehand in the DFT code, with the same PAW files. A threshold shift is the vacuum step of a blank, which is the same stack with a layer of HfO₂, less this stack's.", "check_against_measurements": "This method missed its check: for six elements, differences between mean shifts were 0.32 V off, where 0.25 was allowed and predicting no change gives 0.44. That supports a large change's direction, and not its size. The other quantities are unchecked. No measured shift was compared for Te. No measured shift was compared for Zr.", "limits": "There is no silicon channel, gate metal or fixed charge, and the layer was put at the interface by hand. The potentials have no explicit long-range electrostatics. PET-MAD's energies favour large dipoles more than r²SCAN's do, so it probably exaggerates differences between layers. The slab's free faces can set its gap. The melt's height is fixed by an assumed volume for each oxide, which the added thickness mostly repeats.", "note": "This is one small glass. Its step scatters from glass to glass by 0.6 to 1.2 V, depending on the layer, so only the mean of many is a prediction. A state's shares are as the DFT code divides it among the atoms, and another division would give other shares.", "zero_of_the_shifts": "The blank only adds HfO₂ to HfO₂, which should shift nothing, yet its vacuum step lies 0.26 ± 0.05 V from that of the stack with no layer, for an unknown cause. So the zero of these shifts is unsure by about that much, and those from the blank were mostly more negative than the measured ones.", "threshold_shift_of_all_cells_V": {"mean": -0.697, "standard_error": 0.067, "cells": 126, "mean_from_the_stack_with_no_layer": -0.439}, "r2SCAN": {"vacuum_step_hafnia_less_silica_eV": -0.169, "slab_gap_eV": 2.995, "highest_filled_state_shares": {"O": 0.95, "Si": 0.0, "Hf": 0.05, "Zr": 0.0, "Te": 0.0}, "lowest_empty_state_shares": {"O": 0.43, "Si": 0.0, "Hf": 0.02, "Zr": 0.0, "Te": 0.54}, "threshold_shift_V": -0.565, "largest_force_left_eV_per_angstrom": 0.079, "dopants": {"Te": {"effective_coordination_number": 3.18, "oxygen_bond_angstrom": 1.911, "share_of_its_oxygens_on_Si": 0.26, "share_of_its_oxygens_on_Hf": 0.63}, "Zr": {"effective_coordination_number": 5.34, "oxygen_bond_angstrom": 2.064, "share_of_its_oxygens_on_Si": 0.42, "share_of_its_oxygens_on_Hf": 0.67}}, "Si_O_Si_bridges": 42, "oxygens_on_one_Si": 12, "O_O_bonds": 0}, "structure_from_the_learned_potentials": {"cell_angstrom": [10.5, 10.5, 30.0], "elements": "O O Si O O O O O O O Si O O O Si Si O O Si Si O O Si Si O O Si O Si Si O Si Si Si Si Si O Si Si O Si O Si O O O O O Si O O O O O O Si O O O O O O O Si O O Si O O O O O O Hf Hf Hf O O O Hf O O O O O Hf O O O Hf Hf Hf O O O Hf O O O O O Hf O O O O O O O Hf O O O O Hf O Hf O O Hf Hf O O O Hf O O O O O Hf O Hf Hf Hf Hf O Hf O O O Hf O Hf O O O O Zr Te Te O O Te O O O O O Te O O Te O Zr O O Te", "tags": "101000101101001011110110100000111000111111111010111100001000001000010111221122212111221111121222212112122121221211111212211122222221111211122221111111111111111111111111", "positions_angstrom": [[8.331, 8.865, 10.023], [10.096, 2.97, 6.127], [1.042, 9.714, 11.363], [10.276, 7.886, 8.25], [8.275, 9.634, 7.607], [0.673, 5.413, 7.369], [8.132, 4.292, 10.513], [6.567, 9.819, 5.462], [0.355, 4.148, 10.845], [0.846, 0.531, 12.295], [7.968, 6.648, 6.476], [6.684, 5.77, 13.239], [10.433, 0.871, 7.672], [6.603, 4.826, 8.468], [7.543, 6.649, 12.194], [10.237, 1.318, 6.117], [4.32, 4.436, 13.047], [4.28, 3.946, 17.418], [8.147, 1.649, 11.867], [1.392, 5.372, 10.99], [8.426, 7.992, 5.62], [3.592, 2.55, 11.259], [5.333, 5.273, 13.979], [3.906, 7.888, 8.026], [1.087, 6.421, 9.825], [9.047, 0.356, 5.492], [1.273, 0.52, 8.503], [5.052, 3.951, 6.646], [8.095, 9.594, 5.994], [8.754, 8.41, 8.559], [5.502, 4.266, 10.739], [3.889, 9.337, 10.759], [3.42, 1.805, 9.835], [2.573, 0.771, 5.963], [4.541, 2.48, 7.097], [5.128, 10.182, 6.127], [2.528, 9.088, 11.601], [0.693, 0.976, 13.877], [10.38, 7.09, 12.657], [9.108, 6.237, 12.1], [6.759, 4.989, 10.054], [5.182, 9.234, 11.684], [4.108, 4.062, 11.49], [2.945, 5.001, 10.89], [1.172, 6.154, 12.413], [2.347, 10.496, 7.398], [3.833, 0.274, 10.043], [4.578, 6.407, 7.877], [9.52, 3.545, 10.148], [9.335, 2.077, 10.829], [6.843, 6.488, 10.733], [6.887, 1.137, 10.981], [7.896, 7.128, 8.045], [5.435, 1.147, 6.809], [3.135, 2.264, 6.301], [9.962, 4.317, 7.089], [9.712, 3.441, 16.833], [4.354, 2.448, 8.704], [2.32, 7.533, 7.787], [6.473, 6.124, 6.119], [8.878, 5.3, 6.366], [1.109, 0.936, 5.282], [4.091, 8.284, 9.564], [0.96, 6.769, 8.263], [9.624, 3.639, 8.536], [4.681, 8.892, 7.012], [5.628, 5.337, 7.27], [1.895, 1.834, 9.254], [3.78, 10.468, 5.203], [0.005, 8.557, 11.893], [7.67, 7.632, 17.888], [0.901, 10.024, 9.762], [5.862, 5.649, 22.786], [7.117, 2.147, 24.368], [1.14, 2.194, 20.772], [9.003, 3.952, 18.998], [8.586, 5.651, 22.973], [5.863, 2.148, 22.786], [5.825, 0.398, 24.742], [3.449, 7.428, 19.312], [5.824, 7.404, 24.742], [3.823, 9.3, 14.879], [5.039, 5.838, 19.002], [10.44, 10.297, 14.662], [0.57, 3.9, 24.734], [9.702, 7.399, 23.261], [4.596, 0.17, 21.091], [10.003, 7.268, 21.178], [0.314, 2.856, 18.99], [3.61, 0.355, 19.297], [8.951, 9.193, 14.087], [7.12, 9.146, 24.368], [10.101, 0.554, 20.993], [3.338, 2.15, 22.982], [5.866, 9.144, 22.784], [9.7, 3.899, 23.26], [0.571, 0.399, 24.735], [10.136, 5.733, 18.975], [8.587, 9.148, 22.974], [9.931, 3.889, 20.99], [2.002, 7.373, 20.828], [4.45, 7.402, 23.272], [7.711, 9.005, 15.5], [8.267, 7.397, 24.791], [3.012, 3.899, 24.794], [7.211, 7.536, 20.746], [5.824, 3.902, 24.743], [4.841, 4.126, 21.024], [8.265, 3.899, 24.786], [1.862, 9.148, 24.367], [7.041, 3.923, 17.591], [0.57, 7.399, 24.735], [2.372, 9.115, 19.086], [9.948, 8.919, 19.247], [8.785, 7.201, 19.516], [8.15, 2.109, 18.925], [3.618, 3.979, 19.466], [0.613, 5.643, 22.778], [4.96, 9.046, 18.954], [1.864, 5.647, 24.366], [7.119, 5.649, 24.367], [4.554, 6.625, 14.547], [2.049, 0.376, 20.787], [5.176, 1.595, 18.723], [9.701, 0.4, 23.262], [3.335, 9.152, 22.982], [3.011, 0.4, 24.797], [3.336, 5.651, 22.98], [0.61, 2.147, 22.78], [8.267, 0.398, 24.789], [4.451, 0.4, 23.273], [2.688, 2.212, 19.25], [6.662, 1.746, 17.529], [0.961, 9.125, 20.638], [5.972, 9.225, 20.732], [4.452, 3.902, 23.271], [2.109, 3.958, 21.023], [6.065, 5.795, 20.758], [2.997, 0.462, 17.101], [0.612, 9.144, 22.78], [8.583, 2.148, 22.973], [1.864, 2.149, 24.366], [3.01, 7.399, 24.795], [0.912, 5.606, 20.647], [7.577, 8.198, 12.703], [10.049, 7.507, 14.167], [2.447, 5.598, 19.137], [7.75, 1.859, 15.613], [7.064, 9.669, 11.29], [6.515, 8.899, 16.984], [3.07, 7.605, 15.299], [10.294, 2.354, 14.114], [10.36, 0.663, 17.603], [0.708, 2.243, 17.2], [7.482, 10.321, 17.831], [7.74, 5.251, 19.836], [3.518, 7.326, 17.056], [2.114, 1.27, 14.538], [7.535, 10.292, 20.513], [3.87, 0.741, 15.495], [5.647, 0.333, 16.291], [7.835, 2.764, 12.986], [5.676, 5.154, 17.084], [5.793, 4.338, 15.203], [8.978, 0.26, 19.319], [8.43, 0.167, 12.616], [4.648, 7.38, 21.069], [8.649, 3.201, 14.746]]}, "structure_after_r2SCAN": {"cell_angstrom": [10.5, 10.5, 30.0], "elements": "O O Si O O O O O O O Si O O O Si Si O O Si Si O O Si Si O O Si O Si Si O Si Si Si Si Si O Si Si O Si O Si O O O O O Si O O O O O O Si O O O O O O O Si O O Si O O O O O O Hf Hf Hf O O O Hf O O O O O Hf O O O Hf Hf Hf O O O Hf O O O O O Hf O O O O O O O Hf O O O O Hf O Hf O O Hf Hf O O O Hf O O O O O Hf O Hf Hf Hf Hf O Hf O O O Hf O Hf O O O O Zr Te Te O O Te O O O O O Te O O Te O Zr O O Te", "tags": "101000101101001011110110100000111000111111111010111100001000001000010111221122212111221111121222212112122121221211111212211122222221111211122221111111111111111111111111", "positions_angstrom": [[8.362, 8.896, 10.022], [10.096, 2.97, 6.127], [1.16, 9.689, 11.363], [10.276, 7.886, 8.25], [8.275, 9.634, 7.607], [0.673, 5.413, 7.369], [8.164, 4.249, 10.517], [6.567, 9.819, 5.462], [0.416, 4.125, 10.809], [1.114, 0.517, 12.302], [7.968, 6.648, 6.476], [6.781, 5.748, 13.218], [10.433, 0.871, 7.672], [6.603, 4.826, 8.468], [7.615, 6.652, 12.178], [10.237, 1.318, 6.117], [4.404, 4.436, 13.045], [4.678, 3.852, 17.499], [8.352, 1.634, 11.984], [1.458, 5.345, 10.956], [8.426, 7.992, 5.62], [3.625, 2.548, 11.262], [5.46, 5.212, 13.995], [3.906, 7.888, 8.026], [1.117, 6.408, 9.813], [9.047, 0.356, 5.492], [1.273, 0.52, 8.503], [5.052, 3.951, 6.646], [8.095, 9.594, 5.994], [8.754, 8.41, 8.559], [5.55, 4.237, 10.736], [3.973, 9.33, 10.748], [3.428, 1.802, 9.844], [2.573, 0.771, 5.963], [4.541, 2.48, 7.097], [5.128, 10.182, 6.127], [2.618, 8.996, 11.558], [1.084, 0.826, 13.934], [10.465, 7.049, 12.613], [9.18, 6.257, 12.002], [6.801, 4.971, 10.058], [5.272, 9.256, 11.667], [4.166, 4.054, 11.497], [3.012, 4.981, 10.851], [1.246, 6.106, 12.378], [2.347, 10.496, 7.398], [3.852, 0.274, 10.049], [4.578, 6.407, 7.877], [9.563, 3.524, 10.15], [9.429, 2.049, 10.824], [6.894, 6.473, 10.722], [6.992, 1.192, 11.215], [7.896, 7.128, 8.045], [5.435, 1.147, 6.809], [3.135, 2.264, 6.301], [9.962, 4.317, 7.089], [10.352, 3.239, 17.131], [4.354, 2.448, 8.704], [2.32, 7.533, 7.787], [6.473, 6.124, 6.119], [8.878, 5.3, 6.366], [1.109, 0.936, 5.282], [4.164, 8.292, 9.542], [0.96, 6.769, 8.263], [9.624, 3.639, 8.536], [4.681, 8.892, 7.012], [5.628, 5.337, 7.27], [1.906, 1.832, 9.249], [3.78, 10.468, 5.203], [0.102, 8.556, 11.911], [8.369, 7.509, 18.027], [0.943, 10.017, 9.767], [6.62, 5.419, 22.943], [7.874, 1.917, 24.524], [1.836, 1.926, 20.94], [9.774, 3.686, 19.256], [9.343, 5.421, 23.129], [6.62, 1.918, 22.942], [6.582, 0.168, 24.899], [4.163, 7.21, 19.502], [6.581, 7.174, 24.898], [4.342, 9.166, 15.106], [5.746, 5.623, 19.107], [10.753, 10.128, 14.59], [1.328, 3.67, 24.891], [10.459, 7.169, 23.417], [5.36, -0.036, 21.236], [10.737, 7.07, 21.3], [0.742, 2.029, 19.189], [4.287, 0.164, 19.52], [9.176, 9.145, 14.092], [7.877, 8.916, 24.524], [10.809, 0.271, 21.172], [4.095, 1.92, 23.138], [6.623, 8.914, 22.941], [10.457, 3.669, 23.416], [1.328, 0.169, 24.891], [10.877, 5.484, 19.158], [9.344, 8.918, 23.13], [10.686, 3.624, 21.116], [2.741, 7.179, 21.015], [5.207, 7.172, 23.429], [8.111, 8.913, 15.621], [9.024, 7.167, 24.947], [3.769, 3.669, 24.951], [7.957, 7.284, 20.853], [6.581, 3.672, 24.899], [5.554, 3.905, 21.163], [9.022, 3.669, 24.943], [2.62, 8.918, 24.524], [7.439, 3.695, 17.417], [1.327, 7.169, 24.891], [3.072, 8.917, 19.27], [10.63, 8.758, 19.377], [9.523, 6.998, 19.627], [8.652, 1.98, 19.105], [4.327, 3.684, 19.604], [1.371, 5.413, 22.935], [5.68, 8.876, 19.137], [2.621, 5.417, 24.523], [7.876, 5.419, 24.524], [4.698, 6.544, 14.61], [2.79, 0.138, 21.015], [5.701, 1.655, 18.926], [10.458, 0.17, 23.418], [4.092, 8.922, 23.138], [3.768, 0.17, 24.953], [4.093, 5.421, 23.137], [1.367, 1.917, 22.936], [9.024, 0.168, 24.946], [5.209, 0.17, 23.43], [3.264, 1.978, 19.4], [7.204, 1.616, 17.706], [1.634, 8.914, 20.8], [6.737, 8.999, 20.903], [5.209, 3.672, 23.427], [2.809, 3.713, 21.137], [6.777, 5.547, 20.866], [3.488, 0.279, 17.285], [1.37, 8.914, 22.936], [9.341, 1.918, 23.13], [2.622, 1.919, 24.523], [3.767, 7.169, 24.952], [1.683, 5.417, 20.812], [7.671, 8.196, 12.724], [10.14, 7.39, 14.134], [3.179, 5.393, 19.334], [8.293, 1.637, 15.716], [7.164, 9.701, 11.365], [7.117, 8.714, 17.232], [3.458, 7.571, 15.621], [10.751, 2.24, 14.248], [10.695, 0.342, 17.38], [1.206, 1.86, 17.287], [8.045, 10.19, 17.994], [8.419, 4.985, 19.863], [4.173, 7.185, 17.254], [2.494, 0.981, 14.648], [8.287, 10.066, 20.611], [4.365, 0.575, 15.691], [6.082, 0.252, 16.533], [8.261, 2.746, 13.15], [6.102, 4.967, 17.075], [5.952, 4.241, 15.168], [9.689, 0.158, 19.421], [8.641, 0.134, 12.653], [5.404, 7.153, 21.218], [9.118, 3.036, 14.897]]}, "run_times": ["melt and quench of 2 cells with the learned potential PET-MAD, 64 runs (168 atoms): 2,189 to 7,628 s each on 4 vCPUs (AMD EPYC, Intel Xeon).", "r²SCAN relaxation, 128 runs (168 atoms): 124 to 956 s each on 16 vCPUs (AMD EPYC, Intel Xeon).", "HSE06 single point, 3 runs (168 atoms): 392 to 545 s each on 16 vCPUs (AMD EPYC)."]}